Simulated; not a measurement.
{"formula": "Cu3TaSe4", "space_group": "P-43m", "property": "spin–orbit splittings at the band edges", "method": {"name": "r²SCAN with spin–orbit coupling", "program": "dft", "known_error": "In our tests on 11 semiconductors with no atom heavier than tellurium, r²SCAN's split-off energies were typically 5% under the measured ones (in Carrier and Wei, arXiv:cond-mat/0403409), while its gaps are usually too narrow, and its spin splittings have had only one test against measurement (Sakano et al., arXiv:1205.3005)."}, "notes": ["The bands, and so the gap, were made self-consistent with spin–orbit coupling, with no atom moved.", "Coordinates of k are in the reciprocal axes of the conventional cell.", "The remaining notes are on the crystal's structure and ground state.", "r²SCAN puts Cu's and Ag's filled d levels too high, so such a compound's gap is typically 0.6 to 1.1 eV too narrow, and can close."], "values": {"r²SCAN_gap_without_the_coupling_eV": 1.78, "r²SCAN_gap_with_the_coupling_eV": 1.75, "valence_top_at": "near k = (0.5, 0.5, 0.49)", "conduction_bottom_at": "near k = (0.5, 0.03, 0)", "valence_split_off_energy_eV": 0.05, "valence_spin_splitting_meV": 0, "conduction_spin_splitting_meV": 16, "conduction_spin_splitting_coefficient_α_eV_Å": 0.28}, "measured": ["Measured: band gap 2.35 eV.", "Measured: band gap 2.43 eV (powder, optical absorption)."], "structure": {"cell": {"a": 5.668}, "sites": [["Cu", "3c", 0, 0.5, 0.5], ["Ta", "1b", 0.5, 0.5, 0.5], ["Se", "4e", 0.2512, 0.2512, 0.2512]], "relaxed_in": "r²SCAN", "starting_structure": "a calculated one from the Materials Project"}, "ground_state": {"method": "r²SCAN", "program": "dft", "energy_above_hull_meV_per_atom": 0, "magnetic_order": "none"}, "notes_on_the_results": {"notes": ["Without the coupling, the valence edge at R is a threefold level. With it, the edge there is fourfold, counting spins, and a twofold level lies 50 meV lower, which is the split-off energy.", "Without the coupling, the conduction edge isn't a threefold level that lies clear of the other bands, so it gets no split-off energy.", "Spins at the valence edge: the band's two branches lie within 1 meV of each other. At R the level is fourfold, or nearly, so no one Rashba coefficient describes it.", "Spins at the conduction edge: the band's two branches lie 16 meV apart. The edge lies 0.029 Å⁻¹ from X, where time reversal makes them meet, and 4.1 meV lower than the band there. Near X they part by 2αk, with a linear coefficient α of 0.28 eV Å across [1 0 0] and next to nothing along it. The spins turn the opposite way to k as k goes round the point, in Dresselhaus's pattern. Their component along any one axis makes up at most 50% of their squared length, with each direction of k weighted by its splitting squared. The points that are equivalent to it, or nearly, have other axes, and over them all the share is 33%."]}, "run_times": {"this_property": ["r²SCAN+SOC single point with band energies (8 atoms, 54 k-points, with a search for the band edges): 66 s on 16 vCPUs (AMD EPYC)."]}}